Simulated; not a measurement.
{"formula": "Sc4Bi3", "space_group": "I-43d", "property": "magnetic moments under pressure", "method": {"name": "r²SCAN+rVV10, from cells of slightly less and more volume with the shape and atoms relaxed, at 0 K", "program": "dft", "known_error": "In our tests of r²SCAN on three strongly magnetic metals, the net moment's fall with pressure was within 12% of the measured one in two of them, but three times too small in YFe₂, and in 29 crystals whose d ln m/d ln V was 1 or more, another meta-GGA found no magnetic order in half, and typically differed by a factor of two in the rest."}, "notes": ["The values leave out spin–orbit coupling.", "The remaining notes are on the crystal's structure and ground state.", "r²SCAN+rVV10 can give a metal moments that are too large, or that the real one lacks, and can choose the wrong order."], "values": {"log_moment_slope_with_log_volume": 0.29, "hydrostatic_bulk_modulus_GPa": 69.4}, "structure": {"cell": {"a": 8.871}, "sites": [["Sc", "16c", 0.0794, 0.0794, 0.0794], ["Bi", "12a", 0.375, 0, 0.25]], "relaxed_in": "r²SCAN+rVV10", "starting_structure": "a calculated one, made by putting other elements into a structure from the Materials Project or the Crystallography Open Database and relaxing it with the learned potential PET-OMat"}, "ground_state": {"method": "r²SCAN+rVV10", "program": "dft", "energy_above_hull_meV_per_atom": 16, "magnetic_order": "ferromagnetic"}, "notes_on_the_results": {"notes": ["With 2% less and more volume (steps of 0.02 in ln V), and the shape and atoms relaxed, in the same magnetic order, the pressure changes by +1.45 and −1.33 GPa, which is a bulk modulus of 69.4 GPa.", "The integral of the spin density's size, which is 0.50 μB per atom, changes by −0.60% when squeezed and by +0.56% when stretched, so d ln m/d ln V is 0.29. The net moment changes by −0.002 and +0.001 μB per formula unit."]}, "run_times": {"this_property": ["r²SCAN+rVV10 relaxation in a fixed cell, 3 runs (14 atoms, 7×7×7 k-mesh, spin-polarised): from 26 s (1 step) to 36 s (3 steps) on 16 vCPUs (AMD EPYC), summing to 98 s."]}}